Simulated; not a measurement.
{"formula": "K3AcU2O9", "space_group": "P-3m1", "property": "refractive index and optical absorption", "method": {"name": "r²SCAN by independent particles, moved to HSE06's gap, without excitons, local fields, phonons or spin–orbit coupling", "program": "dft", "known_error": "In our tests on 54 crystals with direct gaps over 1.2 eV, it missed the refractive index measured below the gap by 3% on average, while Abbe numbers were about a quarter too high, and absorption near the edge was often only half the measured."}, "notes": ["The onsets share the error of HSE06's gap. In our three tests on gaps that end in an empty f level, HSE06 without spin–orbit coupling lay 0 to 1.1 eV above the measured optical gap.", "The remaining notes are on the crystal's structure and ground state.", "Where empty 5f levels set the gap, that in r²SCAN can be far narrower than a hybrid functional's, and we haven't tested it against measurement.", "With spin–orbit coupling a gap in r²SCAN is usually too narrow, so it needn't be nearer the real one than the gap without."], "caution": "Some of these results are doubtful; see the notes after them.", "structure": {"cell": {"a": 6.226, "c": 7.733}, "sites": [["K", "1a", 0, 0, 0], ["K", "2d", "1/3", "2/3", 0.3231], ["Ac", "1b", 0, 0, 0.5], ["U", "2d", "1/3", "2/3", 0.8431], ["O", "3e", 0.5, 0, 0], ["O", "6i", 0.1802, 0.8198, 0.6932]], "relaxed_in": "r²SCAN", "starting_structure": "a calculated one from the Alexandria database"}, "values": {"refractive_index_at_long_wavelengths": 1.95, "electronic_permittivity": 3.79, "refractive_index_at_589_nm": 2.0, "birefringence_at_long_wavelengths": 0.004, "birefringence_at_589_nm": 0.004, "abbe_number": 25, "onset_of_direct_absorption_at_1_per_μm_eV": 4.43, "onset_above_band_gap_eV": 0.71, "onset_of_direct_absorption_at_10_per_μm_eV": 4.7, "direct_absorption_at_589_nm_per_μm": 0, "efficiency_of_an_ideal_solar_cell_0.5_μm_thick_by_direct_absorption_percent": 0.0}, "ground_state": {"method": "r²SCAN", "program": "dft", "energy_above_hull_meV_per_atom": 36, "magnetic_order": "none"}, "notes_on_the_results": {"notes": ["Every transition is moved up by 1.62 eV, which makes the least direct gap 3.74 eV, as in HSE06. The band gap in HSE06 is 3.72 eV, and without phonons nothing is absorbed between the two.", "The transition across r²SCAN's least direct gap, at Γ, is forbidden or nearly so: its Kane energy 2|p|²/m is under 0.01 eV. The first transition at that point whose mean Kane energy is 1 eV or more lies 1.04 eV higher.", "Direct absorption that is under 1 per μm, but can still matter in a thick piece, begins at the least direct gap of 3.74 eV.", "Some polarisation reaches 1 per μm at 4.37 eV, and at 4.48 eV all of them do, a spread of 0.11 eV. By axis, it is first reached at 4.48 eV across c and 4.37 eV along c.", "Up to 11 eV, the mean ε₂, smoothed by 0.1 eV, has peaks of 3.9 at 5.0 eV, 4.5 at 7.1 eV and 3.4 at 8.9 eV.", "With an empty 5f shell, the real absorption can begin far under HSE06's gap. UO₃'s begins about 1 eV under it (Wei et al., Chem. Sci. 16, 6744, 2025), and uranyl salts absorb from 2.5 eV (Skrodzki et al., Sci. Rep. 8, 11629, 2018), though our HSE06 gives UO₂F₂ a gap of 5.0 eV. If p, d or f levels of uranium form a band edge, spin–orbit coupling mixes them, which can brighten a weak or forbidden transition, though not one that parity forbids, and can shrink the spread between polarisations. r²SCAN misplaces the f levels of uranium, so the transitions from or to them are unreliable.", "Spin–orbit coupling, which is left out, narrows the least direct gap by 0.71 eV, and may move the onsets by as much. A solar cell's efficiency could be far from this one."]}, "run_times": {"this_property": ["HSE06 single point with band energies (15 atoms, 36 k-points, bands at 3 k-points): 2.7 min on 16 vCPUs (Intel Xeon).", "r²SCAN single point with independent-particle optics, 2 runs (15 atoms, 100 k-points): 27 s (1 k-point for the optics, 60 empty bands) and 32 min (89 empty bands, k·p interpolation between the k-points) on 4 vCPUs (Intel Xeon).", "Together these used 2.9 vCPU-hours."]}}